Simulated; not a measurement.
{"formula": "HfPtAl2", "space_group": "Cmcm", "property": "Bader charges", "method": {"name": "r²SCAN, with Bader's analysis of the density", "program": "our DFT code", "known_error": "In our tests on over 100 crystals, our DFT code's and VASP's mean charges of an element differed by 0.01 e in the median, and by about 0.3 e at most, in perchlorates, where our DFT code's match a calculation with all the electrons."}, "notes": ["A Bader charge is not an oxidation state: in a salt it's usually smaller, and in an alloy it also counts how the atoms share the space.", "Our own script averages the atoms' charges, and gives any maximum of the density on a bond between two like atoms of a non-metal or metalloid to those atoms.", "Electrons between the atoms, as in an electride, count as an atom's unless the density has a maximum there.", "The values leave out spin–orbit coupling."], "values": {"mean_charges_e": {"Hf": 1.52, "Pt": -3.9, "Al": 1.19}, "mean_basin_volumes_Å3": {"Hf": 15.2, "Pt": 32.2, "Al": 10.0}}, "structure": {"cell": {"a": 4.183, "b": 9.767, "c": 6.591}, "sites": [["Hf", "4c", 0, 0.0698, 0.25], ["Pt", "4c", 0, 0.7893, 0.25], ["Al", "8f", 0, 0.3672, 0.0498]], "relaxed_in": "r²SCAN", "starting_structure": "a calculated one from the Alexandria database"}, "ground_state": {"method": "r²SCAN", "program": "our DFT code", "energy_above_hull_meV_per_atom": 49, "magnetic_order": "none"}, "run_times": {"this_property": ["Our DFT code, r²SCAN single point with Bader charges (8 atoms, 750 k-points): 48 s on 4 vCPUs (AMD EPYC)."]}}